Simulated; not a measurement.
{"formula": "BaCrO4", "space_group": "Pnma", "property": "relaxed structure and ground state", "method": {"name": "SCAN", "program": "VASP 6.6.1", "in_general": "The crystal is relaxed with density functional theory in VASP, a plane-wave PAW code, using SCAN, a meta-GGA functional, with spin. DFT starts from a learned potential's guess (PET-MAD or PET-OMat) where that lies near the starting structure, and from the starting structure too where the guess goes far. A few collinear magnetic orders are tried wherever a moment survives, and the relaxation keeps the starting symmetry unless such an order lowers it. All this is at 0 K, for perfectly ordered crystals, without zero-point energy, spin–orbit coupling, a Hubbard U or long-range dispersion forces. VASP gives the energies, forces and stresses, and our own optimiser moves the atoms and the cell, with the stress corrected for the finite cutoff."}, "values": {"volume_Å3_per_atom": 15.27, "density_g_per_cm3": 4.59, "formation_energy_eV_per_atom": -2.615, "band_gap_eV": 3.25, "least_direct_gap_eV": 3.28, "magnetic_order": "none"}, "structure": {"cell": {"a": 9.086, "b": 5.511, "c": 7.32}, "sites": [["Ba", "4c", 0.1838, 0.25, 0.1555], ["Cr", "4c", 0.0573, 0.25, 0.6946], ["O", "4c", 0.1805, 0.25, 0.5327], ["O", "4c", 0.3893, 0.25, 0.8829], ["O", "8d", 0.0817, 0.0085, 0.8227]], "relaxed_in": "SCAN", "starting_structure": "a calculated one from the Materials Project", "before_relaxation": {"space_group": "Pnma", "cell": {"a": 9.153, "b": 5.537, "c": 7.364}, "sites": [["Ba", "4c", 0.1839, 0.25, 0.1549], ["Cr", "4c", 0.0573, 0.25, 0.6943], ["O", "4c", 0.1804, 0.25, 0.5324], ["O", "4c", 0.3895, 0.25, 0.8832], ["O", "8d", 0.0817, 0.0083, 0.8226]]}}, "notes_on_the_results": {"notes": ["Relaxed BaCrO₄: space group Pnma, 24 atoms in the primitive cell, 15.27 Å³ per atom, 4.59 g/cm³", "Neighbours: Ba has 12 O at 2.73 to 3.29 Å. Cr has 4 O (2 at 1.63 and 2 at 1.64 Å) [CrO₄ tetrahedron]. O1 has 1 Cr at 1.63 Å and 3 Ba (1 at 2.76 and 2 at 3.15 Å). O2 has 1 Cr at 1.63 Å and 3 Ba (1 at 2.73 and 2 at 3.29 Å). O3 has 1 Cr at 1.64 Å and 3 Ba (1 at 2.81, 1 at 2.84 and 1 at 2.93 Å). The shortest Ba–Cr distance is 3.56 Å.", "Formation energy: −2.615 eV per atom, from bcc Ba (space group Im-3m), antiferromagnetic bcc Cr (space group Im-3m) and O₂ molecules.", "Magnetism: no moments survive from a start with parallel spins.", "Band gap (SCAN): 3.25 eV, indirect, from the zone-boundary point k = (0.5, 0, 0.5) to Γ. The least direct gap is 3.28 eV, at Γ. Here k is in the reciprocal axes of the conventional cell."]}, "run_times": {"this_calculation": ["VASP, SCAN single point (24 atoms, 18 k-points, spin-polarised, light settings): 18 min on 4 vCPUs (AMD EPYC).", "VASP, SCAN single point (24 atoms, 60 k-points): 6.1 min on 16 vCPUs (Intel Xeon).", "The learned potential PET-OMat, finite-difference Hessian to precondition DFT's relaxation (24 atoms): 11 s on 4 vCPUs (AMD EPYC).", "VASP, SCAN relaxation (24 atoms, 18 k-points, 5 steps): 23 min on 16 vCPUs (Intel Xeon).", "VASP, SCAN single point with band energies (24 atoms, 24 k-points, bands at 75 k-points): 18 min on 16 vCPUs (Intel Xeon).", "Together these used 14 vCPU-hours."]}}